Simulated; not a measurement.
{"formula": "LaCuO2", "space_group": "R-3m", "property": "relaxed structure and ground state", "method": {"name": "r²SCAN0", "program": "dft", "in_general": "The crystal is relaxed with density functional theory in a plane-wave PAW code, using r²SCAN0, a hybrid of r²SCAN with a quarter of exact exchange, with spin. DFT starts from a learned potential's guess (PET-MAD or PET-OMat) where that lies near the starting structure, and from the starting structure too where the guess goes far. A few collinear magnetic orders are tried wherever a moment survives, and the relaxation keeps the starting symmetry unless such an order lowers it. All this is at 0 K, for perfectly ordered crystals, without zero-point energy, spin–orbit coupling, a Hubbard U or long-range dispersion forces. Here r²SCAN relaxes each crystal first and searches its magnetic orders. r²SCAN0 then relaxes it again on a coarser k-mesh, and its energy is corrected to the usual mesh by the change that r²SCAN shows between the two. In HSE06, where we tested it, that leaves an error of about 2 meV per atom in an insulator, and up to 20 in a metal. Where both functionals give a crystal no moments and a gap of over 0.15 eV, and r²SCAN shows that the coarser mesh displaces its structure, that is corrected in the same way."}, "structure": {"cell": {"a": 3.832, "c": 16.955}, "sites": [["La", "3a", 0, 0, 0], ["Cu", "3b", 0, 0, 0.5], ["O", "6c", 0, 0, 0.3941]], "relaxed_in": "r²SCAN0", "starting_structure": "a measured one from the Crystallography Open Database", "before_relaxation": {"space_group": "R-3m", "cell": {"a": 3.83, "c": 17.1}, "sites": [["La", "3a", 0, 0, 0], ["Cu", "3b", 0, 0, 0.5], ["O", "6c", 0, 0, 0.392]]}}, "values": {"volume_Å3_per_atom": 17.97, "density_g_per_cm3": 5.42, "formation_energy_eV_per_atom": -2.593, "band_gap_eV": 4.71, "least_direct_gap_eV": 4.81, "magnetic_order": "none"}, "measured": ["Measured at an unlisted temperature: a = 3.830 Å and c = 17.100 Å (Haas and Kordes, Zeitschrift für Kristallographie 129, 259, 1969; COD 9008169). The relaxed volume is 0.7% smaller. In the measured cell, the relaxed fractional coordinates put every atom within 0.04 Å of its measured place."], "notes_on_the_results": {"notes": ["Relaxed LaCuO₂: space group R-3m, 4 atoms in the primitive cell, 17.97 Å³ per atom, 5.42 g/cm³", "Neighbours: La has 6 O at 2.44 Å. Cu has 2 O at 1.80 Å (180° apart). O has 1 Cu at 1.80 Å and 3 La at 2.44 Å. The shortest La–Cu distance is 3.59 Å, La–La 3.83 Å and Cu–Cu 3.83 Å.", "Formation energy: −2.593 eV per atom, from double hcp La (space group P6_3/mmc), fcc Cu (space group Fm-3m) and O₂ molecules.", "Magnetism: no moments.", "r²SCAN had relaxed the crystal to 18.09 Å³ per atom.", "Band gap (r²SCAN0): 4.71 eV, indirect, from a point near k = (0.32, 0.36, 0.5) to the zone-boundary point k = (0.5, 0, 0.5). The least direct gap is 4.81 eV, at the zone-boundary point k = (0.5, 0, 0.5). On this structure r²SCAN's gap is 2.79 eV, and direct. Here k is in the reciprocal axes of the conventional cell."]}, "run_times": {"this_calculation": ["r²SCAN single point, 4 runs (4 atoms): from 3 s (108 k-points) to 5 s (675 k-points) on 4 vCPUs (AMD EPYC), summing to 16 s.", "r²SCAN relaxation (4 atoms, 196 k-points, 5 steps): 5 s on 4 vCPUs (AMD EPYC).", "r²SCAN0 relaxation (4 atoms, 108 k-points, 5 steps): 13 s on 16 vCPUs (AMD EPYC).", "r²SCAN single point with band energies, 2 runs (4 atoms, 196 k-points): 4 s (bands at 8 k-points) and 6 s (bands at 99 k-points) on 4 vCPUs (AMD EPYC).", "r²SCAN0 single point with band energies, 2 runs (4 atoms, 196 k-points, bands at 1 k-point): 9 to 15 s each on 16 vCPUs (AMD EPYC).", "Together these used 12 vCPU-minutes."]}}